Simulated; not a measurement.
{"formula": "NaNi3O6", "space_group": "C2/m", "property": "effective masses", "method": {"name": "r²SCAN+U without spin–orbit coupling or phonons, as the bare bands' conductivity masses, averaged over each edge's carriers at 300 K", "program": "The DFT code and BoltzTraP2 26.3.1"}, "notes": ["A carrier's mass is the harmonic mean over directions.", "The distance to the next band is the least at one k-point, among the states within 0.1 eV of the edge.", "A density-of-states mass is that of one band with both spins which would hold as many carriers.", "The moments are held in their order, which a real crystal may have lost at 300 K. Another order, even of nearly the same energy, can halve or double a heavy mass.", "These masses can depend strongly on the U, and with the same U two codes differed by a quarter in one of our tests. Real carriers in such a crystal may hop as small polarons, which are left out.", "Coordinates of k are in the reciprocal axes of the conventional cell.", "The remaining notes are on the crystal's structure and ground state.", "In our tests on oxides, the gap in r²SCAN with a U missed measured ones by 0.5 eV on average, and was about as often too wide as too narrow.", "r²SCAN+U can choose the wrong magnetic order, or give one to a crystal that really has none."], "caution": "Some of these results are doubtful; see the notes after them.", "structure": {"cell": {"a": 4.914, "b": 8.298, "c": 5.901, "beta": 107.41}, "sites": [["Na", "2a", 0, 0, 0], ["Ni", "2d", 0, 0.5, 0.5], ["Ni", "4h", 0, 0.1661, 0.5], ["O", "4i", 0.2034, 0, 0.6803], ["O", "8j", 0.2326, 0.3334, 0.6691]], "relaxed_in": "r²SCAN+U (U = 2.4 eV on Ni)", "starting_structure": "a calculated one, made by putting other elements into a structure from the Materials Project or the Crystallography Open Database and relaxing it with the learned potential PET-OMat"}, "values": {"electron_mass_mₑ": 2.3, "electron_masses_by_direction_mₑ": {"at 5° from a": 1.6, "along b": 2.4, "at 5° from the normal to the ab plane": 3.7}, "electron_density_of_states_mass_mₑ": 3.1, "effective_density_of_conduction_states_at_300_K_per_cm3": 1.3e+20, "conduction_bottom_at": "near k = (0.24, 0.93, 0.23)", "distance_to_the_next_conduction_band_of_its_spin_eV": 0.16, "distance_to_the_conduction_bottom_of_the_other_spin_eV": 0.28, "hole_mass_mₑ": 17, "hole_masses_by_direction_mₑ": {"at 13° from a": 7.7, "at 13° from the normal to the ab plane": 44, "along b": 49}, "hole_density_of_states_mass_mₑ": 17, "effective_density_of_valence_states_at_300_K_per_cm3": 1.8e+21, "valence_top_at": "zone-boundary point k = (0, 0, 0.5)", "distance_to_the_next_valence_band_of_its_spin_eV": 0.96, "distance_to_the_valence_top_of_the_other_spin_eV": 0.87}, "ground_state": {"method": "r²SCAN+U", "program": "dft", "energy_above_hull_meV_per_atom": 21, "magnetic_order": "ferromagnetic", "kind_of_order_is_decided_in_this_method": false}, "notes_on_the_results": {"notes": ["The gap of these bands, 0.87 eV, is well under HSE06's, 2.37, but HSE06 can overstate the gaps of such compounds, so either may be the nearer.", "The remaining notes are on the crystal's structure and ground state.", "The magnetic order is undecided, since the lowest states are too close to rank with confidence.", "The gap depends on the order: in r²SCAN+U and on the same k-points, another state, with opposed spins and no net moment, has a gap that is 0.09 eV wider."], "on_the_method": {"known_error": "We have no test on magnets or on bands as narrow as its holes', whose masses depend strongly on the functional and the U, and whose real carriers often hop as small polarons."}}, "run_times": {"this_property": ["r²SCAN+U single point with band energies, 6 runs (10 atoms, 384 k-points, spin-polarised): from 11 s (bands at 144 k-points) to 36 s (bands at 269 k-points) on 16 vCPUs, summing to 2.0 min.", "BoltzTraP2, band interpolation and Boltzmann transport (10 atoms, 4 bands, 665 irreducible k-points): 13 s on 4 vCPUs (AMD EPYC).", "Together these used 33 vCPU-minutes."]}}